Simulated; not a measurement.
{"formula": "VPt2Zn", "space_group": "P4/mmm", "property": "magnetic moments under pressure", "method": {"name": "r²SCAN, from cells of slightly less and more volume with the shape and atoms relaxed, at 0 K", "program": "dft", "known_error": "In our tests of r²SCAN on three strongly magnetic metals, the net moment's fall with pressure was within 12% of the measured one in two of them, but three times too small in YFe₂, and in 29 crystals whose d ln m/d ln V was 1 or more, another meta-GGA found no magnetic order in half, and typically differed by a factor of two in the rest."}, "notes": ["The values leave out spin–orbit coupling."], "caution": "The crystal's structure or ground state is in some doubt; see the notes after the results.", "structure": {"cell": {"a": 2.793, "c": 7.332}, "sites": [["V", "1a", 0, 0, 0], ["Pt", "2h", 0.5, 0.5, 0.2513], ["Zn", "1b", 0, 0, 0.5]], "relaxed_in": "r²SCAN", "starting_structure": "a calculated one from the Alexandria database"}, "values": {"log_moment_slope_with_log_volume": 1.79, "hydrostatic_bulk_modulus_GPa": 204}, "ground_state": {"method": "r²SCAN", "program": "dft", "energy_above_hull_meV_per_atom": 0, "magnetic_order": "antiferromagnetic"}, "notes_on_the_results": {"notes": ["With 2% less and more volume (steps of 0.02 in ln V), and the shape and atoms relaxed, in the same magnetic order, the pressure changes by +4.29 and −3.87 GPa, which is a bulk modulus of 204 GPa. Each 1% of volume changes a by 0.32% and c by 0.35%.", "The integral of the spin density's size, which is 0.46 μB per atom, changes by −3.64% when squeezed and by +3.52% when stretched, so d ln m/d ln V is 1.79.", "The remaining notes are on the crystal's structure and ground state.", "Only some starts reach its moments, and DFT often gives such a metal moments that the real one lacks, so this one's may not be real.", "In its magnetic order, a distortion strains the crystal by up to 0.4%, which is averaged out in the structure that is given."]}, "run_times": {"this_property": ["r²SCAN relaxation in a fixed cell, 8 runs (8 atoms, 840 k-points, spin-polarised): from 14 s (1 step) to 29 s (3 steps) on 16 vCPUs (AMD EPYC), summing to 2.6 min."]}}